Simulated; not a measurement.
{"material": "amorphous SiO₂/largely crystalline HfO₂ with an oxide layer of 75% V and 25% Mg", "family": "dipole layers between amorphous silica and largely crystalline hafnia", "design": {"dopant": "Mg", "codopant": "V", "share": 75}, "added_cations_1e14_per_cm2": {"Mg": 1.81, "V": 5.44}, "method": "Learned potentials made this structure. NEP89 quenched the two films, and PET-MAD relaxed them, and then, with every mass set to 25 u, melted the middle of the stack at 5000 K, held it at 3200 K for 4.5 ps, cooled it to 1400 K in 9 ps and then to 100 K, and relaxed it. r²SCAN at 500 eV (PAW, Γ point, dipole correction) then relaxed it for up to 12 steps, towards 0.12 eV/Å. Atoms tagged 0 stayed where the potentials put them, and those tagged 2 moved as one body. The undoped stacks' and crystalline oxides' values were calculated beforehand in the DFT code, with the same PAW files. A threshold shift is the vacuum step of a blank, which is the same stack with a layer of HfO₂, less this stack's.", "check_against_measurements": "This method missed its check: for six elements, differences between mean shifts were 0.32 V off, where 0.25 was allowed and predicting no change gives 0.44. That supports a large change's direction, and not its size. The other quantities are unchecked. No measured shift was compared for V.", "limits": "There is no silicon channel, gate metal or fixed charge, and the layer was put at the interface by hand. The potentials have no explicit long-range electrostatics. PET-MAD's energies favour large dipoles more than r²SCAN's do, so it probably exaggerates differences between layers. The slab's free faces can set its gap. The melt's height is fixed by an assumed volume for each oxide, which the added thickness mostly repeats.", "note": "This is one small glass. Its step scatters from glass to glass by 0.6 to 1.2 V, depending on the layer, so only the mean of many is a prediction. A state's shares are as the DFT code divides it among the atoms, and another division would give other shares.", "zero_of_the_shifts": "The blank only adds HfO₂ to HfO₂, which should shift nothing, yet its vacuum step lies 0.26 ± 0.05 V from that of the stack with no layer, for an unknown cause. So the zero of these shifts is unsure by about that much, and those from the blank were mostly more negative than the measured ones. This layer's mean shift is negative from the blank and positive from the stack with no layer, so the calculation doesn't show which way it moves a threshold.", "threshold_shift_of_all_cells_V": {"mean": -0.154, "standard_error": 0.07, "cells": 122, "mean_from_the_stack_with_no_layer": 0.121}, "r2SCAN": {"vacuum_step_hafnia_less_silica_eV": -1.136, "slab_gap_eV": 2.127, "highest_filled_state_shares": {"O": 0.95, "Si": 0.0, "Hf": 0.04, "V": 0.01, "Mg": 0.0}, "lowest_empty_state_shares": {"O": 0.26, "Si": 0.0, "Hf": 0.02, "V": 0.72, "Mg": 0.0}, "threshold_shift_V": -0.541, "largest_force_left_eV_per_angstrom": 0.093, "dopants": {"Mg": {"effective_coordination_number": 4.63, "oxygen_bond_angstrom": 2.044, "share_of_its_oxygens_on_Si": 0.22, "share_of_its_oxygens_on_Hf": 0.56}, "V": {"effective_coordination_number": 3.96, "oxygen_bond_angstrom": 1.726, "share_of_its_oxygens_on_Si": 0.0, "share_of_its_oxygens_on_Hf": 0.67}}, "Si_O_Si_bridges": 47, "oxygens_on_one_Si": 2, "O_O_bonds": 0}, "structure_from_the_learned_potentials": {"cell_angstrom": [10.5, 10.5, 30.0], "elements": "O O O O Si O O Si Si Si O O Si O O O O Si Si O O O O O Si Si O Si O O O O O Si Si Si O Si Si Si Si O O O O O O Si O O O O O O O O O O Si Si Si O O Si O O Si O O O Si O O O Hf O O Hf O O O Hf O O Hf O Hf Hf O O O O Hf Hf Hf O O O Hf Hf O O O O O O O Hf Hf Hf Hf O O Hf Hf O O O O Hf O O Hf Hf O Hf O Hf O O O Hf O O O O O O Hf O O O O O O V V O O V O O O O O O V O V O O O O O V Mg O O Mg", "tags": "0100101111100111011011101001101010000000011100100110101000010000011011102121121212222122211211122112222222111111122211111211211212121212222212111111111111111111111111111", "positions_angstrom": [[6.782, 2.084, 7.669], [9.615, 8.358, 10.893], [2.41, 1.189, 8.466], [6.141, 0.869, 5.43], [1.406, 6.372, 12.02], [6.708, 7.78, 6.698], [5.179, 7.38, 12.345], [0.035, 0.987, 11.643], [10.337, 5.276, 9.929], [6.338, 8.479, 12.195], [2.504, 3.254, 12.2], [4.824, 8.987, 5.55], [7.979, 6.825, 7.116], [4.875, 2.019, 12.135], [4.764, 6.057, 10.114], [0.911, 6.364, 10.495], [10.348, 5.186, 8.351], [2.475, 0.338, 9.843], [8.496, 7.439, 10.098], [9.706, 1.882, 8.072], [1.467, 0.973, 10.91], [9.267, 8.089, 13.683], [8.881, 5.869, 10.405], [5.014, 4.557, 7.866], [5.236, 0.754, 11.192], [10.426, 5.354, 6.736], [1.465, 5.712, 6.284], [0.926, 3.602, 12.055], [2.11, 9.302, 9.508], [2.702, 5.34, 8.562], [0.306, 3.855, 10.555], [10.083, 3.88, 6.179], [0.049, 2.332, 12.566], [9.359, 0.531, 8.906], [7.016, 2.098, 6.056], [4.957, 0.007, 6.158], [5.346, 5.989, 5.608], [6.513, 0.741, 8.526], [1.21, 9.049, 8.19], [5.143, 7.518, 6.218], [9.977, 2.309, 6.525], [7.158, 7.937, 10.864], [10.382, 10.201, 12.602], [0.772, 5.064, 12.773], [9.336, 6.486, 6.24], [7.905, 10.429, 8.545], [3.902, 0.252, 10.494], [2.366, 6.455, 7.435], [0.948, 1.643, 6.19], [5.864, 9.994, 11.92], [6.208, 1.244, 10.012], [7.331, 5.355, 7.305], [0.967, 7.748, 12.774], [8.602, 1.874, 5.716], [3.981, 3.567, 10.103], [1.222, 7.476, 7.98], [6.362, 3.542, 5.656], [3.753, 7.246, 7.081], [2.174, 0.802, 6.87], [4.51, 6.102, 11.726], [5.979, 4.816, 6.586], [10.334, 9.829, 8.465], [5.356, 10.391, 7.755], [4.13, 4.898, 9.183], [1.809, 9.721, 6.842], [2.969, 6.301, 12.074], [4.05, 3.347, 11.725], [3.577, 0.885, 6.05], [9.411, 0.917, 10.48], [4.856, 4.629, 12.336], [10.077, 8.629, 12.425], [8.545, 7.534, 8.436], [7.675, 5.589, 22.744], [0.318, 2.74, 18.794], [2.423, 6.708, 23.041], [3.219, 1.706, 15.911], [2.015, 9.419, 20.728], [9.425, 1.456, 23.042], [9.975, 9.374, 19.891], [7.673, 8.115, 22.552], [7.706, 4.861, 17.677], [4.173, 4.124, 24.141], [4.165, 2.868, 22.558], [5.923, 8.081, 24.504], [2.423, 1.459, 23.042], [6.251, 8.446, 16.867], [5.925, 6.707, 23.036], [4.172, 9.373, 24.139], [2.426, 5.274, 24.57], [3.735, 2.628, 18.232], [5.442, 3.786, 16.212], [0.67, 8.114, 22.554], [7.948, 8.712, 20.369], [3.346, 0.473, 17.593], [4.361, 7.636, 17.241], [5.926, 5.272, 24.564], [0.671, 2.865, 22.56], [7.756, 10.231, 15.927], [4.065, 5.912, 20.028], [5.924, 1.457, 23.04], [9.424, 2.829, 24.512], [2.421, 8.081, 24.51], [5.923, 0.021, 24.567], [2.424, 0.023, 24.568], [4.173, 0.342, 22.748], [7.673, 2.865, 22.556], [5.516, 5.826, 18.262], [7.9, 8.241, 15.31], [7.65, 2.467, 20.404], [0.399, 3.854, 20.461], [4.194, 9.297, 20.69], [6.113, 9.312, 20.882], [9.352, 7.061, 20.988], [0.673, 9.37, 24.139], [7.674, 9.369, 24.137], [9.424, 0.02, 24.569], [3.025, 6.116, 18.146], [4.025, 0.451, 19.542], [5.947, 1.548, 20.986], [4.211, 2.482, 20.277], [2.588, 6.889, 20.98], [7.674, 0.34, 22.75], [0.711, 7.654, 20.415], [7.336, 5.513, 19.617], [9.423, 8.078, 24.507], [0.853, 0.438, 20.181], [0.766, 5.591, 19.779], [7.675, 4.123, 24.137], [5.867, 6.319, 20.902], [9.423, 5.272, 24.566], [4.3, 8.015, 19.212], [0.674, 4.121, 24.143], [7.65, 10.067, 18.752], [5.922, 2.832, 24.508], [5.449, 0.619, 17.253], [0.674, 0.338, 22.749], [0.676, 5.587, 22.75], [2.422, 2.832, 24.514], [9.426, 6.706, 23.037], [4.165, 8.117, 22.554], [9.547, 1.553, 20.906], [4.173, 5.591, 22.749], [1.472, 0.18, 18.316], [9.859, 5.612, 14.906], [7.56, 6.121, 15.688], [6.771, 10.101, 17.293], [1.407, 6.362, 17.55], [3.392, 9.212, 16.719], [9.904, 0.824, 17.045], [3.715, 3.185, 16.572], [3.176, 4.204, 20.345], [6.874, 8.561, 13.678], [7.658, 7.364, 19.053], [9.68, 8.283, 16.223], [2.545, 4.252, 16.326], [1.756, 6.896, 16.029], [6.132, 5.305, 16.661], [10.355, 5.429, 17.412], [9.567, 2.311, 17.575], [0.963, 7.824, 18.346], [8.864, 4.21, 20.368], [2.253, 1.769, 20.919], [5.038, 6.332, 15.828], [9.289, 3.318, 16.12], [9.124, 5.065, 16.251], [10.386, 9.432, 17.633], [6.113, 3.786, 19.932], [8.12, 2.188, 18.436], [0.259, 7.388, 14.827]]}, "structure_after_r2SCAN": {"cell_angstrom": [10.5, 10.5, 30.0], "elements": "O O O O Si O O Si Si Si O O Si O O O O Si Si O O O O O Si Si O Si O O O O O Si Si Si O Si Si Si Si O O O O O O Si O O O O O O O O O O Si Si Si O O Si O O Si O O O Si O O O Hf O O Hf O O O Hf O O Hf O Hf Hf O O O O Hf Hf Hf O O O Hf Hf O O O O O O O Hf Hf Hf Hf O O Hf Hf O O O O Hf O O Hf Hf O Hf O Hf O O O Hf O O O O O O Hf O O O O O O V V O O V O O O O O O V O V O O O O O V Mg O O Mg", "tags": "0100101111100111011011101001101010000000011100100110101000010000011011102121121212222122211211122112222222111111122211111211211212121212222212111111111111111111111111111", "positions_angstrom": [[6.782, 2.084, 7.669], [9.597, 8.35, 10.918], [2.41, 1.189, 8.466], [6.141, 0.869, 5.43], [1.395, 6.369, 12.001], [6.708, 7.78, 6.698], [5.121, 7.438, 12.32], [0.053, 1.0, 11.63], [10.32, 5.272, 9.928], [6.343, 8.479, 12.216], [2.519, 3.273, 12.195], [4.824, 8.987, 5.55], [7.979, 6.825, 7.116], [4.887, 2.037, 12.133], [4.77, 6.066, 10.098], [0.881, 6.373, 10.485], [10.348, 5.186, 8.351], [2.49, 0.338, 9.844], [8.487, 7.435, 10.106], [9.706, 1.882, 8.072], [1.473, 1.0, 10.879], [9.338, 8.162, 13.736], [8.863, 5.862, 10.398], [5.014, 4.557, 7.866], [5.247, 0.754, 11.212], [10.426, 5.354, 6.736], [1.465, 5.712, 6.284], [0.937, 3.607, 12.046], [2.122, 9.305, 9.5], [2.702, 5.34, 8.562], [0.311, 3.856, 10.547], [10.083, 3.88, 6.179], [0.067, 2.336, 12.56], [9.359, 0.531, 8.906], [7.016, 2.098, 6.056], [4.957, 0.007, 6.158], [5.346, 5.989, 5.608], [6.513, 0.741, 8.526], [1.21, 9.049, 8.19], [5.143, 7.518, 6.218], [9.977, 2.309, 6.525], [7.143, 7.924, 10.872], [10.434, 10.209, 12.58], [0.762, 5.067, 12.756], [9.336, 6.486, 6.24], [7.905, 10.429, 8.545], [3.906, 0.248, 10.524], [2.366, 6.455, 7.435], [0.948, 1.643, 6.19], [5.901, 10.016, 11.964], [6.2, 1.234, 10.012], [7.331, 5.355, 7.305], [0.993, 7.753, 12.756], [8.602, 1.874, 5.716], [3.992, 3.57, 10.102], [1.222, 7.476, 7.98], [6.362, 3.542, 5.656], [3.753, 7.246, 7.081], [2.174, 0.802, 6.87], [4.505, 6.126, 11.708], [5.979, 4.816, 6.586], [10.334, 9.829, 8.465], [5.356, 10.391, 7.755], [4.13, 4.898, 9.183], [1.809, 9.721, 6.842], [2.955, 6.279, 12.025], [4.065, 3.368, 11.725], [3.577, 0.885, 6.05], [9.412, 0.919, 10.482], [4.869, 4.658, 12.322], [10.107, 8.642, 12.432], [8.545, 7.534, 8.436], [7.863, 5.646, 22.806], [0.477, 2.777, 18.839], [2.611, 6.765, 23.102], [3.347, 1.721, 15.982], [2.188, 9.464, 20.774], [9.613, 1.513, 23.103], [10.146, 9.435, 19.964], [7.861, 8.172, 22.613], [7.851, 4.911, 17.723], [4.361, 4.181, 24.202], [4.353, 2.925, 22.619], [6.112, 8.137, 24.565], [2.611, 1.516, 23.104], [6.374, 8.482, 16.952], [6.113, 6.764, 23.097], [4.36, 9.43, 24.2], [2.614, 5.331, 24.632], [3.881, 2.676, 18.303], [5.58, 3.815, 16.293], [0.858, 8.171, 22.616], [8.126, 8.738, 20.409], [3.499, 0.511, 17.655], [4.467, 7.656, 17.292], [6.114, 5.329, 24.626], [0.859, 2.922, 22.621], [7.834, 10.256, 15.921], [4.231, 5.958, 20.086], [6.112, 1.514, 23.102], [9.612, 2.886, 24.574], [2.609, 8.138, 24.572], [6.111, 0.078, 24.629], [2.612, 0.08, 24.63], [4.361, 0.399, 22.81], [7.861, 2.922, 22.618], [5.648, 5.85, 18.326], [7.979, 8.268, 15.341], [7.836, 2.503, 20.465], [0.584, 3.902, 20.498], [4.374, 9.334, 20.746], [6.297, 9.353, 20.916], [9.541, 7.117, 21.05], [0.861, 9.427, 24.201], [7.862, 9.426, 24.199], [9.612, 0.076, 24.63], [3.14, 6.167, 18.214], [4.199, 0.494, 19.612], [6.135, 1.591, 21.045], [4.391, 2.514, 20.333], [2.769, 6.942, 21.043], [7.862, 0.397, 22.812], [0.895, 7.707, 20.472], [7.513, 5.536, 19.673], [9.611, 8.135, 24.568], [1.025, 0.485, 20.24], [0.944, 5.64, 19.818], [7.863, 4.18, 24.198], [6.042, 6.348, 20.96], [9.611, 5.329, 24.628], [4.46, 8.053, 19.265], [0.862, 4.178, 24.205], [7.867, 10.074, 18.765], [6.111, 2.889, 24.57], [5.623, 0.683, 17.358], [0.862, 0.395, 22.811], [0.864, 5.644, 22.812], [2.61, 2.889, 24.575], [9.614, 6.763, 23.099], [4.353, 8.174, 22.616], [9.73, 1.61, 20.972], [4.361, 5.648, 22.811], [1.63, 0.225, 18.368], [10.003, 5.685, 14.948], [7.681, 6.146, 15.738], [6.916, 10.131, 17.34], [1.519, 6.416, 17.615], [3.57, 9.264, 16.767], [10.04, 0.866, 17.064], [3.862, 3.21, 16.639], [3.358, 4.243, 20.398], [6.912, 8.477, 13.692], [7.835, 7.384, 19.107], [9.756, 8.314, 16.278], [2.706, 4.287, 16.387], [1.859, 6.947, 16.087], [6.265, 5.335, 16.74], [10.482, 5.489, 17.459], [9.729, 2.355, 17.61], [1.085, 7.895, 18.394], [9.052, 4.263, 20.427], [2.432, 1.81, 20.979], [5.179, 6.367, 15.886], [9.44, 3.38, 16.166], [9.252, 5.126, 16.283], [10.473, 9.482, 17.706], [6.312, 3.816, 19.967], [8.292, 2.229, 18.488], [0.365, 7.473, 14.878]]}, "run_times": ["melt and quench of 2 cells with the learned potential PET-MAD, 64 runs (169 atoms): 4,422 to 5,879 s each on 4 vCPUs (AMD EPYC).", "r²SCAN relaxation, 128 runs (169 atoms): 109 to 1,428 s each on 16 vCPUs (AMD EPYC, Intel Xeon).", "HSE06 single point, 4 runs (169 atoms): 686 to 1,022 s each on 16 vCPUs (AMD EPYC)."]}